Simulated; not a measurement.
{"formula": "BaLaCuO4", "space_group": "I4mm", "property": "dielectric response", "method": {"name": "r²SCAN finite displacements for the vibrations and the Born charges, by forces and Berry phases, and HSE06 perturbation theory for the electronic permittivity, at 0 K, in its magnetic order and averaged over that order's domains", "program": "dft", "known_error": "In our tests of this method on magnetic insulators in which HSE06 gave a value, most of them with a U, the electronic permittivity was typically 5% from the measured one (12 crystals, whose mean errors reached 10%), and the static one typically 7% (15, many measured at room temperature, whose mean errors reached 21%)."}, "notes": ["Perturbation theory here doesn't take r²SCAN with spin, so the electronic permittivity is HSE06's, on the same structure.", "The indices and the reflectance, at normal incidence, hold well below the gap and above the vibrations, and the polarisability is by Clausius and Mossotti's relation. A single permittivity is a mean over directions, and the single index and the reflectance follow from the mean electronic permittivity. The principal indices are listed lowest first, and the birefringence is their spread.", "Tensors have x along a and y in the plane of a and b, and a Born tensor is that of the atom at its site's listed position, with a row for each direction of the field. An element's sites are numbered in the structure's order.", "The listed frequencies are harmonic, at Γ and transverse, with each degenerate set given once. Stability away from Γ wasn't calculated.", "The static permittivity is for a cell that keeps its shape, so it leaves out any part from a piezoelectric strain.", "The remaining notes are on the crystal's structure and ground state.", "r²SCAN can choose the wrong magnetic order, or give one to a crystal that really has none."], "caution": "Some of these results are doubtful; see the notes after them.", "structure": {"cell": {"a": 3.907, "c": 12.874}, "sites": [["Ba", "2a", 0, 0, 0], ["La", "2a", 0, 0, 0.28], ["Cu", "2a", 0, 0, 0.6445], ["O", "2a", 0, 0, 0.4661], ["O", "2a", 0, 0, 0.8003], ["O", "4b", 0, 0.5, 0.1536]], "relaxed_in": "r²SCAN", "starting_structure": "a calculated one from the Alexandria database"}, "values": {"static_permittivity": 25.1, "electronic_permittivity": 7.46, "ionic_permittivity": 17.6, "refractive_index": 2.73, "principal_refractive_indices": [2.685, 2.685, 2.82], "birefringence": 0.135, "reflectance_below_the_gap": 0.215, "electronic_polarisability_Å3_per_formula_unit": 16.0, "static_permittivity_tensor": [[24.7, 0, 0], [0, 24.7, 0], [0, 0, 25.8]], "electronic_permittivity_tensor": [[7.21, 0, 0], [0, 7.21, 0], [0, 0, 7.95]], "born_charges_e": [{"site": "Ba", "mean": 2.75, "tensor": [[2.66, 0, 0], [0, 2.66, 0], [0, 0, 2.94]]}, {"site": "La", "mean": 4.16, "tensor": [[3.91, 0, 0], [0, 3.91, 0], [0, 0, 4.67]]}, {"site": "Cu", "mean": 3.02, "tensor": [[3.48, 0, 0], [0, 3.48, 0], [0, 0, 2.09]]}, {"site": "O1", "mean": -2.81, "tensor": [[-2.08, 0, 0], [0, -2.08, 0], [0, 0, -4.29]]}, {"site": "O2", "mean": -2.29, "tensor": [[-2.17, 0, 0], [0, -2.17, 0], [0, 0, -2.53]]}, {"site": "O3", "mean": -2.41, "tensor": [[-3.87, 0, 0], [0, -1.93, 0], [0, 0, -1.44]]}], "infrared_active_frequencies_cm-1": [100, 143, 169, 204, 234, 248, 259, 362, 411, 468, 552], "permittivity_that_each_adds": [1.21, 6.82, 0.23, 0.0, 5.52, 0.09, 1.14, 1.59, 0.09, 0.13, 0.84], "other_optical_frequencies_cm-1": [315], "highest_polar_longitudinal_frequency_cm-1": 618}, "ground_state": {"method": "r²SCAN", "program": "dft", "energy_above_hull_meV_per_atom": 21, "magnetic_order": "antiferromagnetic"}, "notes_on_the_results": {"notes": ["Of the 17.6 that the ions add to the mean permittivity, 6.82 comes from the vibration at 143 cm⁻¹ (kinetic energy 42% O, 29% Cu and 22% Ba), 5.52 from that at 234 cm⁻¹ (86% O) and 1.59 from that at 362 cm⁻¹ (83% O and 17% Cu). The lowest vibration that adds 0.1 or more is at 100 cm⁻¹ (55% La and 43% Ba), and adds 1.21. The polar vibrations' mean frequency, weighted by what each adds and taken over inverse squares, is 172 cm⁻¹.", "The lowest optical vibration's kinetic energy is 55% La and 43% Ba, and the highest one's 90% O.", "Where the gap without exact exchange is narrow or closed, as it is here, HSE06's electronic permittivity can be far off.", "Whether it has a gap depends on its magnetic state, since it is a metal in at least one other that was tried.", "A comparison in PBEsol, with a U of 7 eV on Cu, on the crystal relaxed again, gave no result. In PBEsol+U the gap is only 0.09 eV, under our limit of 0.1 eV, below which the response to a field may not be converged. That relaxation, and any run in PBEsol with phonons or Berry phases, count in this record's times, but not in its values.", "The remaining notes are on the crystal's structure and ground state.", "Without a U, the gap in r²SCAN of a compound with moments on an open d shell can be several times too narrow."]}, "run_times": {"this_property": ["r²SCAN finite-difference Γ-point phonons with their ground state (14 atoms, 200 k-points, spin-polarised): 6.4 min on 16 vCPUs (Intel Xeon).", "r²SCAN single point with Berry-phase polarisation, 19 runs (14 atoms, 7×7×7 k-mesh, spin-polarised): 14 to 90 s each on 16 vCPUs (Intel Xeon), summing to 13 min.", "HSE06 single point (14 atoms, 48 k-points, spin-polarised): 54 s on 16 vCPUs (Intel Xeon).", "HSE06 DFPT permittivity and Born charges with their ground state (14 atoms, 48 k-points, further k-points of its own for the field's response, spin-polarised): 6.0 min on 32 vCPUs (Intel Xeon).", "PBEsol+U single point, 9 runs (14 atoms, spin-polarised): from 11 s to 24 s (both of those: 48 k-points) on 4 vCPUs (AMD EPYC), summing to 2.7 min.", "PBEsol+U single point (14 atoms, 504 k-points, spin-polarised): 21 s on 16 vCPUs (AMD EPYC).", "PBEsol+U search for the lowest filling of the orbitals, 2 runs (14 atoms, 3×3×3 k-mesh, spin-polarised, light settings): 10 to 25 s each on 4 vCPUs (AMD EPYC).", "PBEsol+U relaxation (14 atoms, 120 k-points, spin-polarised, 7 steps): 19 s on 16 vCPUs (AMD EPYC).", "PBEsol+U single point with band energies, 2 runs (14 atoms, 504 k-points, spin-polarised): 28 s (bands at 19 k-points) and 29 s (bands at 135 k-points) on 16 vCPUs (AMD EPYC).", "Together these used 9.3 vCPU-hours."]}}